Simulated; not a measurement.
{"material": "amorphous SiO₂ on Si", "family": "amorphous oxides melted in DFT on cubic channels", "design": {"channel": "Si", "host": "Si", "guest": null, "share": 0.3, "nitrogen": 0}, "what": "one periodic stack of amorphous SiO₂ and Si(001), with two interfaces", "formula": "O102Si131", "method": "A stack is periodic, with two abrupt interfaces on Si(001), and has no native oxide, interlayer, hydrogen or fixed charge. The insulator has just enough extra anions to take the electrons of the faces' cut bonds. The insulator was first melted and quenched between the faces by the learned potential PET-MAD. It was melted again by Langevin dynamics in r²SCAN (420 eV, Γ point, steps of 3 fs, every mass set to 25 u), for 3.6 ps at 4500 K, and cooled over 8.1 ps. The channel was held as the potential had left it, and its outer three planes were freed below 1100 K. Then r²SCAN relaxed it for up to about eight steps at one k-point, with the channel's inner planes held, and lined up the two sides by the potentials at their atoms. The insulator's edges are medians over 6 cells of the glass alone, which PET-MAD quenched and r²SCAN relaxed. They are from PBE0 with 1/ε∞ of exact exchange, in one snapshot of PET-MAD's zero-point and 300 K vibrations. The channel's edges are HSE06's at r²SCAN's lattice, with the valence edge raised as spin–orbit coupling raises r²SCAN's. The code is our DFT code, but for the channel's lattice and spin–orbit shift and the glass's ε∞, which are VASP's.", "check_against_measurements": {"summary": "This method failed its check, on eight pairs whose measured values were already known, all by internal photoemission in one group. The insulator's conduction edge over the channel's valence edge was 0.46 eV off about its mean miss (root mean square), where 0.35 was asked. The same stacks gave about 0.6 without the DFT melt, and one value for every pair would give 0.22. The edge lay 0.4 eV too low on silicon, on average, with ZrO₂'s 0.9 eV too low, and 0.4 eV too high on Ge and GaAs. Barriers for holes weren't scored. The channel's gap, which the barrier for electrons subtracts, is unchecked, as are the density, the permittivity and the bonds.", "properties": {}}, "caveats": ["The channel's faces keep much of the shape that the potential gave them. In trials, about three quarters of silicon's bonds to the insulator outlasted the DFT melt, and a third of Ge's and GaAs's. A silica-rich glass may melt only in part, as half or more of a silica layer's bonds outlasted it too.", "A stack has a gap if r²SCAN gives it over 0.3 eV at its one k-point. The others are averaged in, and the mean is unsound if they are the majority.", "By our own rule, a cell is partly crystallised if its cations' strongest Bragg peak is over half a perfect crystal's. Glassy ones have 0.15 to 0.4 of it, and some lie between.", "The hybrid's gaps of these glasses can miss those of real films by about 2 eV either way. Silica's is 9.9 eV against a measured 8.9 (Afanas'ev and Stesmans, 2000)."], "against_photoemission": "In this design's mean, the insulator's conduction edge over the channel's valence edge is 0.21 eV above the median of 3 series of measurements (whose values span 0.2 eV), and the barrier for holes is 0.72 eV above the median of 5 series of measurements (whose values span 0.5 eV). Without the DFT melt, the insulator's conduction edge over the channel's valence edge is within 0.1 eV of the median of 3 series of measurements (whose values span 0.2 eV), and the barrier for holes is 0.92 eV above the median of 5 series of measurements (whose values span 0.5 eV).", "this_stack": {"electron_barrier_ev": 3.411, "hole_barrier_ev": 5.301, "r2scan_gap_at_one_k_point_ev": 1.281}, "mean_of_all_stacks": {"electron_barrier_ev": 3.492, "hole_barrier_ev": 5.221, "percent_with_a_gap": 75.0}, "partly_crystallised": false, "strongest_bragg_peak_of_the_cations": 0.24, "mean_atom_of_the_channel_faces": {"bonds_to_insulator_anions": 2.062, "bonds_to_insulator_cations": 0.0, "bonds_along_the_face": 0.0, "share_with_under_four_bonds": 0.0}, "largest_force_left_ev_angstrom": 0.082, "without_the_dft_melt": {"electron_barrier_ev": 3.425, "hole_barrier_ev": 5.288}, "share_of_face_bonds_that_outlasted_the_dft_melt": 0.94, "share_of_insulator_bonds_that_outlasted_it": 0.88, "oxygen_oxygen_bonds": 0, "structure_from_learned_potential": {"lattice_angstrom": [[10.88, 0.0, 0.0], [0.0, 10.88, 0.0], [0.0, 0.0, 33.313]], "sites_fractional": [["Si", 0.9806, 0.0168, 0.4152], ["Si", 0.2939, 0.3064, 0.4095], ["Si", 0.0197, 0.5225, 0.4047], ["Si", 0.2229, 0.7321, 0.3991], ["Si", 0.5022, 0.9968, 0.4055], ["Si", 0.7136, 0.2, 0.413], ["Si", 0.5023, 0.4999, 0.3981], ["Si", 0.723, 0.6821, 0.4156], ["Si", 0.1288, 0.3736, 0.3684], ["Si", 0.366, 0.1269, 0.3706], ["Si", 0.1029, 0.8824, 0.3698], ["Si", 0.3742, 0.6295, 0.3618], ["Si", 0.6289, 0.359, 0.3681], ["Si", 0.8646, 0.122, 0.3681], ["Si", 0.6298, 0.8551, 0.3728], ["Si", 0.8671, 0.6161, 0.3665], ["Si", 0.9978, 0.2478, 0.3284], ["Si", 0.2405, 0.0011, 0.329], ["Si", 0.9913, 0.7498, 0.3271], ["Si", 0.2468, 0.4982, 0.325], ["Si", 0.4961, 0.2423, 0.3271], ["Si", 0.7458, 0.9899, 0.3284], ["Si", 0.5049, 0.7531, 0.3256], ["Si", 0.7466, 0.4901, 0.3264], ["Si", 0.125, 0.125, 0.2858], ["Si", 0.375, 0.375, 0.2858], ["Si", 0.125, 0.625, 0.2858], ["Si", 0.375, 0.875, 0.2858], ["Si", 0.625, 0.125, 0.2858], ["Si", 0.875, 0.375, 0.2858], ["Si", 0.625, 0.625, 0.2858], ["Si", 0.875, 0.875, 0.2858], ["Si", 0.0, 0.0, 0.2449], ["Si", 0.25, 0.25, 0.2449], ["Si", 0.0, 0.5, 0.2449], ["Si", 0.25, 0.75, 0.2449], ["Si", 0.5, 0.0, 0.2449], ["Si", 0.75, 0.25, 0.2449], ["Si", 0.5, 0.5, 0.2449], ["Si", 0.75, 0.75, 0.2449], ["Si", 0.125, 0.375, 0.2041], ["Si", 0.375, 0.125, 0.2041], ["Si", 0.125, 0.875, 0.2041], ["Si", 0.375, 0.625, 0.2041], ["Si", 0.625, 0.375, 0.2041], ["Si", 0.875, 0.125, 0.2041], ["Si", 0.625, 0.875, 0.2041], ["Si", 0.875, 0.625, 0.2041], ["Si", 0.0, 0.25, 0.1633], ["Si", 0.25, 0.0, 0.1633], ["Si", 0.0, 0.75, 0.1633], ["Si", 0.25, 0.5, 0.1633], ["Si", 0.5, 0.25, 0.1633], ["Si", 0.75, 0.0, 0.1633], ["Si", 0.5, 0.75, 0.1633], ["Si", 0.75, 0.5, 0.1633], ["Si", 0.125, 0.125, 0.1225], ["Si", 0.375, 0.375, 0.1225], ["Si", 0.125, 0.625, 0.1225], ["Si", 0.375, 0.875, 0.1225], ["Si", 0.625, 0.125, 0.1225], ["Si", 0.875, 0.375, 0.1225], ["Si", 0.625, 0.625, 0.1225], ["Si", 0.875, 0.875, 0.1225], ["Si", 0.0042, 0.9977, 0.0813], ["Si", 0.2534, 0.2494, 0.0807], ["Si", 0.0043, 0.4965, 0.082], ["Si", 0.2539, 0.7487, 0.0791], ["Si", 0.4978, 0.0022, 0.08], ["Si", 0.7499, 0.2492, 0.0813], ["Si", 0.4957, 0.504, 0.0818], ["Si", 0.7464, 0.7526, 0.0852], ["Si", 0.1284, 0.3734, 0.0393], ["Si", 0.3839, 0.1344, 0.0369], ["Si", 0.1342, 0.8788, 0.0382], ["Si", 0.3762, 0.6224, 0.036], ["Si", 0.6238, 0.3808, 0.0432], ["Si", 0.8753, 0.1219, 0.0413], ["Si", 0.6197, 0.8653, 0.0426], ["Si", 0.8774, 0.6323, 0.0479], ["Si", 0.0149, 0.2304, 0.0007], ["Si", 0.232, 0.0355, 0.9982], ["Si", 0.9836, 0.7624, 0.0048], ["Si", 0.2726, 0.4722, 0.9962], ["Si", 0.4966, 0.2832, 0.9962], ["Si", 0.7736, 0.9623, 0.0072], ["Si", 0.5267, 0.7251, 0.9957], ["Si", 0.7351, 0.5304, 0.0091], ["Si", 0.4732, 0.3411, 0.8528], ["O", 0.0182, 0.1556, 0.5859], ["O", 0.2247, 0.784, 0.8264], ["O", 0.3598, 0.8807, 0.8944], ["O", 0.3212, 0.8675, 0.512], ["Si", 0.9804, 0.9298, 0.8865], ["O", 0.607, 0.336, 0.6425], ["O", 0.0851, 0.7517, 0.5558], ["O", 0.5451, 0.2654, 0.7314], ["O", 0.4765, 0.0401, 0.5273], ["O", 0.9498, 0.0988, 0.7979], ["Si", 0.9736, 0.1779, 0.8401], ["Si", 0.9256, 0.497, 0.6327], ["O", 0.8213, 0.5955, 0.7556], ["O", 0.6152, 0.5816, 0.7201], ["O", 0.4006, 0.4334, 0.566], ["O", 0.9486, 0.7544, 0.7167], ["O", 0.8217, 0.4738, 0.9748], ["Si", 0.4763, 0.2661, 0.6386], ["O", 0.8039, 0.2377, 0.6093], ["Si", 0.2549, 0.9778, 0.9082], ["O", 0.6183, 0.9508, 0.6612], ["O", 0.1131, 0.9269, 0.9102], ["O", 0.2228, 0.3744, 0.7549], ["O", 0.552, 0.2584, 0.8831], ["O", 0.6068, 0.5863, 0.4208], ["O", 0.6452, 0.3713, 0.5653], ["Si", 0.7241, 0.9792, 0.9189], ["O", 0.0781, 0.116, 0.4336], ["O", 0.4023, 0.4072, 0.4207], ["Si", 0.1629, 0.1681, 0.4697], ["O", 0.8705, 0.1164, 0.5244], ["O", 0.9981, 0.366, 0.6302], ["O", 0.2229, 0.506, 0.6878], ["Si", 0.0511, 0.6065, 0.5578], ["O", 0.8814, 0.8662, 0.9932], ["O", 0.4657, 0.7077, 0.4765], ["O", 0.7291, 0.1197, 0.9042], ["O", 0.4605, 0.1532, 0.6688], ["O", 0.8717, 0.2805, 0.8251], ["O", 0.5279, 0.4773, 0.8595], ["Si", 0.1083, 0.7206, 0.8516], ["O", 0.2346, 0.1778, 0.8022], ["O", 0.8398, 0.864, 0.6547], ["O", 0.1356, 0.6678, 0.8964], ["Si", 0.3131, 0.5537, 0.5688], ["Si", 0.0053, 0.8352, 0.5258], ["O", 0.9461, 0.9919, 0.7166], ["Si", 0.7185, 0.861, 0.5414], ["O", 0.5112, 0.7923, 0.7093], ["O", 0.2309, 0.289, 0.4534], ["O", 0.8875, 0.9839, 0.4535], ["O", 0.1198, 0.1306, 0.9878], ["Si", 0.2324, 0.2123, 0.8495], ["O", 0.7691, 0.3494, 0.9122], ["Si", 0.1845, 0.5045, 0.7343], ["O", 0.5305, 0.0227, 0.7318], ["O", 0.9422, 0.5777, 0.5245], ["Si", 0.0111, 0.1134, 0.5396], ["O", 0.9555, 0.2809, 0.9588], ["O", 0.5192, 0.7119, 0.8717], ["Si", 0.9479, 0.2275, 0.6223], ["O", 0.0004, 0.5843, 0.6024], ["Si", 0.8834, 0.397, 0.9393], ["O", 0.6357, 0.6234, 0.988], ["Si", 0.6802, 0.5587, 0.7631], ["O", 0.2902, 0.1156, 0.5525], ["O", 0.4926, 0.2953, 0.8072], ["Si", 0.8421, 0.1976, 0.7837], ["O", 0.0401, 0.5282, 0.7392], ["O", 0.4854, 0.7703, 0.9511], ["O", 0.2924, 0.0053, 0.9547], ["O", 0.4458, 0.5901, 0.6679], ["O", 0.9662, 0.1583, 0.6643], ["Si", 0.6028, 0.288, 0.775], ["O", 0.369, 0.3654, 0.6467], ["Si", 0.2198, 0.2244, 0.7561], ["Si", 0.5563, 0.6689, 0.6859], ["O", 0.6953, 0.1761, 0.7864], ["O", 0.3275, 0.3214, 0.8613], ["O", 0.0251, 0.6857, 0.9652], ["Si", 0.513, 0.6083, 0.8371], ["O", 0.4792, 0.2726, 0.5197], ["O", 0.2018, 0.5223, 0.956], ["Si", 0.8686, 0.8729, 0.7032], ["O", 0.0602, 0.9735, 0.5296], ["O", 0.5975, 0.1069, 0.4164], ["Si", 0.3293, 0.0137, 0.5179], ["O", 0.0913, 0.2559, 0.8555], ["Si", 0.8005, 0.0625, 0.4854], ["O", 0.2774, 0.5723, 0.6152], ["Si", 0.5232, 0.4002, 0.54], ["O", 0.9065, 0.5517, 0.6771], ["Si", 0.7009, 0.853, 0.6358], ["O", 0.7, 0.9939, 0.9664], ["O", 0.793, 0.6812, 0.4598], ["O", 0.7874, 0.4779, 0.616], ["O", 0.9621, 0.0698, 0.8727], ["Si", 0.9727, 0.1372, 0.7122], ["O", 0.1166, 0.5981, 0.8224], ["O", 0.1319, 0.6193, 0.4092], ["Si", 0.6601, 0.2464, 0.9153], ["O", 0.2679, 0.0662, 0.4771], ["Si", 0.7107, 0.3542, 0.6083], ["O", 0.8635, 0.8296, 0.54], ["O", 0.102, 0.1759, 0.7317], ["O", 0.5892, 0.2477, 0.959], ["O", 0.614, 0.6281, 0.8013], ["Si", 0.0861, 0.5892, 0.9339], ["O", 0.331, 0.1585, 0.7337], ["O", 0.0075, 0.7635, 0.4819], ["O", 0.4027, 0.6609, 0.5512], ["O", 0.7032, 0.9656, 0.5057], ["O", 0.3825, 0.3754, 0.9821], ["O", 0.6303, 0.7443, 0.5321], ["O", 0.3773, 0.5991, 0.8183], ["Si", 0.331, 0.5071, 0.655], ["O", 0.8712, 0.2214, 0.7364], ["O", 0.6792, 0.4141, 0.7742], ["O", 0.0874, 0.2024, 0.5096], ["O", 0.9842, 0.4884, 0.919], ["Si", 0.3771, 0.8229, 0.469], ["O", 0.995, 0.8178, 0.854], ["O", 0.606, 0.9117, 0.8999], ["O", 0.261, 0.095, 0.8784], ["O", 0.4772, 0.1988, 0.5953], ["Si", 0.926, 0.6355, 0.4792], ["Si", 0.5979, 0.9138, 0.7082], ["O", 0.734, 0.8788, 0.7258], ["O", 0.6926, 0.8899, 0.5888], ["Si", 0.4914, 0.8176, 0.9044], ["Si", 0.5163, 0.6587, 0.5191], ["O", 0.7592, 0.1862, 0.4602], ["Si", 0.248, 0.651, 0.8029], ["O", 0.8518, 0.9054, 0.9103], ["O", 0.4543, 0.9294, 0.4464], ["Si", 0.4663, 0.1481, 0.7167], ["O", 0.5553, 0.5162, 0.5116], ["O", 0.2628, 0.7842, 0.4424], ["O", 0.6468, 0.7162, 0.6491], ["Si", 0.9275, 0.6075, 0.7217], ["Si", 0.4364, 0.1653, 0.5511], ["O", 0.2506, 0.6221, 0.7556], ["O", 0.1801, 0.5369, 0.5467], ["O", 0.968, 0.5202, 0.4509]]}, "structure_after_r2scan_melt": {"lattice_angstrom": [[10.88, 0.0, 0.0], [0.0, 10.88, 0.0], [0.0, 0.0, 33.313]], "sites_fractional": [["Si", 0.9562, 0.0176, 0.4185], ["Si", 0.2893, 0.2891, 0.4149], ["Si", 0.0224, 0.5328, 0.4089], ["Si", 0.231, 0.7252, 0.3996], ["Si", 0.5246, 0.0108, 0.4072], ["Si", 0.7179, 0.2224, 0.4092], ["Si", 0.5015, 0.4883, 0.4019], ["Si", 0.7116, 0.6947, 0.41], ["Si", 0.1305, 0.3769, 0.3733], ["Si", 0.3743, 0.1292, 0.3717], ["Si", 0.1202, 0.8613, 0.3613], ["Si", 0.3769, 0.6185, 0.3645], ["Si", 0.6277, 0.3634, 0.3657], ["Si", 0.8675, 0.1306, 0.3683], ["Si", 0.63, 0.8662, 0.3702], ["Si", 0.8695, 0.6193, 0.3684], ["Si", 0.0021, 0.2522, 0.3297], ["Si", 0.2508, 0.0028, 0.3282], ["Si", 0.9872, 0.7426, 0.3239], ["Si", 0.2452, 0.4966, 0.3262], ["Si", 0.4944, 0.2437, 0.3257], ["Si", 0.7512, 0.9965, 0.3273], ["Si", 0.5014, 0.7517, 0.3264], ["Si", 0.7508, 0.4948, 0.3264], ["Si", 0.125, 0.125, 0.2858], ["Si", 0.375, 0.375, 0.2858], ["Si", 0.125, 0.625, 0.2858], ["Si", 0.375, 0.875, 0.2858], ["Si", 0.625, 0.125, 0.2858], ["Si", 0.875, 0.375, 0.2858], ["Si", 0.625, 0.625, 0.2858], ["Si", 0.875, 0.875, 0.2858], ["Si", 0.0, 0.0, 0.2449], ["Si", 0.25, 0.25, 0.2449], ["Si", 0.0, 0.5, 0.2449], ["Si", 0.25, 0.75, 0.2449], ["Si", 0.5, 0.0, 0.2449], ["Si", 0.75, 0.25, 0.2449], ["Si", 0.5, 0.5, 0.2449], ["Si", 0.75, 0.75, 0.2449], ["Si", 0.125, 0.375, 0.2041], ["Si", 0.375, 0.125, 0.2041], ["Si", 0.125, 0.875, 0.2041], ["Si", 0.375, 0.625, 0.2041], ["Si", 0.625, 0.375, 0.2041], ["Si", 0.875, 0.125, 0.2041], ["Si", 0.625, 0.875, 0.2041], ["Si", 0.875, 0.625, 0.2041], ["Si", 0.0, 0.25, 0.1633], ["Si", 0.25, 0.0, 0.1633], ["Si", 0.0, 0.75, 0.1633], ["Si", 0.25, 0.5, 0.1633], ["Si", 0.5, 0.25, 0.1633], ["Si", 0.75, 0.0, 0.1633], ["Si", 0.5, 0.75, 0.1633], ["Si", 0.75, 0.5, 0.1633], ["Si", 0.125, 0.125, 0.1225], ["Si", 0.375, 0.375, 0.1225], ["Si", 0.125, 0.625, 0.1225], ["Si", 0.375, 0.875, 0.1225], ["Si", 0.625, 0.125, 0.1225], ["Si", 0.875, 0.375, 0.1225], ["Si", 0.625, 0.625, 0.1225], ["Si", 0.875, 0.875, 0.1225], ["Si", 0.0046, 0.9978, 0.0819], ["Si", 0.2515, 0.2489, 0.0801], ["Si", 0.9995, 0.4983, 0.0822], ["Si", 0.2493, 0.752, 0.0803], ["Si", 0.4992, 0.0025, 0.0779], ["Si", 0.7499, 0.249, 0.0819], ["Si", 0.4947, 0.5036, 0.0802], ["Si", 0.7402, 0.7621, 0.084], ["Si", 0.1228, 0.3745, 0.0395], ["Si", 0.3786, 0.131, 0.0351], ["Si", 0.1301, 0.8772, 0.0379], ["Si", 0.3729, 0.6257, 0.0367], ["Si", 0.6242, 0.3784, 0.0429], ["Si", 0.8792, 0.1238, 0.0425], ["Si", 0.6232, 0.88, 0.0365], ["Si", 0.8762, 0.6395, 0.0494], ["Si", 0.0197, 0.2252, 0.0002], ["Si", 0.2306, 0.0256, 0.9967], ["Si", 0.9768, 0.7661, 0.0039], ["Si", 0.2659, 0.4784, 0.9979], ["Si", 0.4864, 0.2905, 0.9974], ["Si", 0.7854, 0.982, 0.9999], ["Si", 0.53, 0.7202, 0.9978], ["Si", 0.7394, 0.5292, 0.0119], ["Si", 0.4277, 0.4175, 0.8566], ["O", 0.0026, 0.2341, 0.5862], ["O", 0.1545, 0.9042, 0.8877], ["O", 0.3885, 0.8609, 0.8913], ["O", 0.3036, 0.0353, 0.4736], ["Si", 0.8625, 0.9071, 0.844], ["O", 0.6118, 0.3457, 0.6509], ["O", 0.0255, 0.8207, 0.5569], ["O", 0.4694, 0.2572, 0.7446], ["O", 0.9371, 0.0483, 0.5407], ["O", 0.0714, 0.152, 0.7693], ["Si", 0.0026, 0.1491, 0.812], ["Si", 0.9001, 0.5589, 0.639], ["O", 0.8725, 0.6094, 0.7606], ["O", 0.6597, 0.6018, 0.7229], ["O", 0.3302, 0.4675, 0.568], ["O", 0.9411, 0.8074, 0.7248], ["O", 0.8311, 0.4703, 0.979], ["Si", 0.483, 0.2765, 0.6388], ["O", 0.7853, 0.3372, 0.5933], ["Si", 0.2831, 0.9587, 0.9048], ["O", 0.5981, 0.9665, 0.6614], ["O", 0.9717, 0.8022, 0.8485], ["O", 0.1769, 0.3764, 0.7592], ["O", 0.5377, 0.3834, 0.8888], ["O", 0.6052, 0.5916, 0.4229], ["O", 0.5773, 0.4619, 0.5819], ["Si", 0.7107, 0.0293, 0.9125], ["O", 0.0468, 0.1017, 0.4447], ["O", 0.4014, 0.393, 0.4245], ["Si", 0.1673, 0.1021, 0.4771], ["O", 0.9147, 0.2788, 0.5141], ["O", 0.972, 0.4299, 0.6324], ["O", 0.2883, 0.4991, 0.7057], ["Si", 0.9988, 0.6762, 0.5624], ["O", 0.8806, 0.8701, 0.9871], ["O", 0.3717, 0.7997, 0.5005], ["O", 0.656, 0.1564, 0.8944], ["O", 0.4438, 0.1725, 0.6702], ["O", 0.887, 0.249, 0.8077], ["O", 0.384, 0.5603, 0.8551], ["Si", 0.1145, 0.7797, 0.8644], ["O", 0.3808, 0.1707, 0.8132], ["O", 0.8328, 0.8967, 0.6573], ["O", 0.1121, 0.6607, 0.8939], ["Si", 0.2584, 0.5892, 0.5846], ["Si", 0.8279, 0.8639, 0.4838], ["O", 0.9299, 0.0433, 0.7098], ["Si", 0.6246, 0.9278, 0.5486], ["O", 0.5171, 0.7915, 0.7121], ["O", 0.0355, 0.908, 0.3988], ["O", 0.8437, 0.9501, 0.444], ["O", 0.1261, 0.1281, 0.9859], ["Si", 0.2769, 0.1922, 0.8495], ["O", 0.7626, 0.3578, 0.9158], ["Si", 0.2171, 0.5184, 0.7469], ["O", 0.4774, 0.0232, 0.7285], ["O", 0.9159, 0.634, 0.5236], ["Si", 0.0004, 0.1854, 0.5398], ["O", 0.9483, 0.2713, 0.9598], ["O", 0.5946, 0.7291, 0.8778], ["Si", 0.9116, 0.3009, 0.6171], ["O", 0.9275, 0.6575, 0.604], ["Si", 0.8827, 0.3936, 0.9418], ["O", 0.6393, 0.6192, 0.9907], ["Si", 0.7314, 0.566, 0.7644], ["O", 0.1326, 0.1773, 0.519], ["O", 0.4834, 0.3845, 0.8132], ["Si", 0.7688, 0.2769, 0.7781], ["O", 0.0997, 0.6092, 0.7392], ["O", 0.4843, 0.7495, 0.9519], ["O", 0.2804, 0.973, 0.9532], ["O", 0.4799, 0.5848, 0.6681], ["O", 0.8707, 0.2198, 0.6556], ["Si", 0.4977, 0.2512, 0.7927], ["O", 0.3789, 0.3821, 0.6422], ["Si", 0.1465, 0.2419, 0.7395], ["Si", 0.5799, 0.6763, 0.6881], ["O", 0.6433, 0.2098, 0.7958], ["O", 0.3082, 0.3301, 0.8655], ["O", 0.0139, 0.681, 0.9653], ["Si", 0.617, 0.7416, 0.8294], ["O", 0.6858, 0.2419, 0.5271], ["O", 0.1947, 0.524, 0.9566], ["Si", 0.8556, 0.9156, 0.7055], ["O", 0.1138, 0.9558, 0.4957], ["O", 0.6194, 0.1174, 0.422], ["Si", 0.9964, 0.9209, 0.5219], ["O", 0.1262, 0.1829, 0.8395], ["Si", 0.7803, 0.3141, 0.4978], ["O", 0.2546, 0.5821, 0.6331], ["Si", 0.4662, 0.4563, 0.5484], ["O", 0.9339, 0.6123, 0.6822], ["Si", 0.6972, 0.8798, 0.6373], ["O", 0.7556, 0.0551, 0.9585], ["O", 0.7657, 0.4657, 0.4965], ["O", 0.753, 0.5279, 0.6362], ["O", 0.9331, 0.0175, 0.8193], ["Si", 0.9119, 0.1878, 0.7011], ["O", 0.2234, 0.7448, 0.8322], ["O", 0.1305, 0.6316, 0.42], ["Si", 0.6271, 0.2921, 0.9133], ["O", 0.2274, 0.2321, 0.4537], ["Si", 0.6793, 0.4189, 0.6147], ["O", 0.7066, 0.9014, 0.5084], ["O", 0.0442, 0.2598, 0.7048], ["O", 0.5669, 0.26, 0.957], ["O", 0.669, 0.6264, 0.8046], ["Si", 0.0786, 0.5855, 0.9342], ["O", 0.2617, 0.1629, 0.7228], ["O", 0.7918, 0.7094, 0.461], ["O", 0.3347, 0.7085, 0.5718], ["O", 0.5496, 0.0574, 0.5411], ["O", 0.3704, 0.3789, 0.9834], ["O", 0.5413, 0.8081, 0.5542], ["O", 0.4717, 0.7477, 0.8137], ["Si", 0.3526, 0.513, 0.6626], ["O", 0.8086, 0.2338, 0.7333], ["O", 0.7343, 0.4214, 0.7744], ["O", 0.4699, 0.3226, 0.5265], ["O", 0.9815, 0.4808, 0.9199], ["Si", 0.3539, 0.8999, 0.465], ["O", 0.7322, 0.8469, 0.8269], ["O", 0.5995, 0.9352, 0.9159], ["O", 0.3063, 0.0945, 0.8848], ["O", 0.5099, 0.2212, 0.594], ["Si", 0.8577, 0.5752, 0.4838], ["Si", 0.5752, 0.9305, 0.7084], ["O", 0.7177, 0.9286, 0.7266], ["O", 0.7052, 0.9209, 0.5903], ["Si", 0.5184, 0.8134, 0.9092], ["Si", 0.4342, 0.724, 0.5361], ["O", 0.7682, 0.2748, 0.4518], ["Si", 0.3459, 0.6625, 0.8204], ["O", 0.8248, 0.9727, 0.8866], ["O", 0.4901, 0.9244, 0.4465], ["Si", 0.409, 0.1525, 0.7168], ["O", 0.4824, 0.5862, 0.5225], ["O", 0.2728, 0.8244, 0.433], ["O", 0.6564, 0.7412, 0.6504], ["Si", 0.9655, 0.6608, 0.727], ["Si", 0.5528, 0.2084, 0.5467], ["O", 0.303, 0.5808, 0.7814], ["O", 0.1224, 0.5963, 0.5646], ["O", 0.9539, 0.5141, 0.4529]]}, "structure_after_r2scan": {"lattice_angstrom": [[10.88, 0.0, 0.0], [0.0, 10.88, 0.0], [0.0, 0.0, 33.313]], "sites_fractional": [["Si", 0.9599, 0.0189, 0.4195], ["Si", 0.2919, 0.2876, 0.4153], ["Si", 0.0258, 0.5343, 0.4097], ["Si", 0.2321, 0.7283, 0.3992], ["Si", 0.5281, 0.0114, 0.408], ["Si", 0.721, 0.2261, 0.4091], ["Si", 0.4985, 0.4917, 0.402], ["Si", 0.7115, 0.6912, 0.4122], ["Si", 0.133, 0.377, 0.3738], ["Si", 0.3767, 0.1264, 0.3723], ["Si", 0.1214, 0.862, 0.3612], ["Si", 0.3778, 0.6203, 0.3641], ["Si", 0.6253, 0.3662, 0.3659], ["Si", 0.8688, 0.1301, 0.3687], ["Si", 0.6318, 0.8633, 0.371], ["Si", 0.871, 0.6176, 0.3688], ["Si", 0.0036, 0.2536, 0.3297], ["Si", 0.2504, 0.0035, 0.3279], ["Si", 0.9884, 0.7437, 0.3244], ["Si", 0.2459, 0.4963, 0.3264], ["Si", 0.4959, 0.2438, 0.3264], ["Si", 0.752, 0.9953, 0.328], ["Si", 0.5024, 0.7514, 0.3266], ["Si", 0.7493, 0.4948, 0.3264], ["Si", 0.125, 0.125, 0.2858], ["Si", 0.375, 0.375, 0.2858], ["Si", 0.125, 0.625, 0.2858], ["Si", 0.375, 0.875, 0.2858], ["Si", 0.625, 0.125, 0.2858], ["Si", 0.875, 0.375, 0.2858], ["Si", 0.625, 0.625, 0.2858], ["Si", 0.875, 0.875, 0.2858], ["Si", 0.0, 0.0, 0.2449], ["Si", 0.25, 0.25, 0.2449], ["Si", 0.0, 0.5, 0.2449], ["Si", 0.25, 0.75, 0.2449], ["Si", 0.5, 0.0, 0.2449], ["Si", 0.75, 0.25, 0.2449], ["Si", 0.5, 0.5, 0.2449], ["Si", 0.75, 0.75, 0.2449], ["Si", 0.125, 0.375, 0.2041], ["Si", 0.375, 0.125, 0.2041], ["Si", 0.125, 0.875, 0.2041], ["Si", 0.375, 0.625, 0.2041], ["Si", 0.625, 0.375, 0.2041], ["Si", 0.875, 0.125, 0.2041], ["Si", 0.625, 0.875, 0.2041], ["Si", 0.875, 0.625, 0.2041], ["Si", 0.0, 0.25, 0.1633], ["Si", 0.25, 0.0, 0.1633], ["Si", 0.0, 0.75, 0.1633], ["Si", 0.25, 0.5, 0.1633], ["Si", 0.5, 0.25, 0.1633], ["Si", 0.75, 0.0, 0.1633], ["Si", 0.5, 0.75, 0.1633], ["Si", 0.75, 0.5, 0.1633], ["Si", 0.125, 0.125, 0.1225], ["Si", 0.375, 0.375, 0.1225], ["Si", 0.125, 0.625, 0.1225], ["Si", 0.375, 0.875, 0.1225], ["Si", 0.625, 0.125, 0.1225], ["Si", 0.875, 0.375, 0.1225], ["Si", 0.625, 0.625, 0.1225], ["Si", 0.875, 0.875, 0.1225], ["Si", 0.0035, 0.998, 0.0818], ["Si", 0.2515, 0.2494, 0.0799], ["Si", 0.0027, 0.4984, 0.0819], ["Si", 0.2513, 0.7507, 0.0796], ["Si", 0.499, 0.002, 0.0783], ["Si", 0.7498, 0.2484, 0.0817], ["Si", 0.4936, 0.5046, 0.0826], ["Si", 0.743, 0.7598, 0.0835], ["Si", 0.1233, 0.3736, 0.0385], ["Si", 0.3788, 0.1308, 0.035], ["Si", 0.1283, 0.8774, 0.0382], ["Si", 0.3746, 0.6253, 0.0371], ["Si", 0.6194, 0.3774, 0.0448], ["Si", 0.879, 0.1239, 0.0416], ["Si", 0.6257, 0.8773, 0.0363], ["Si", 0.8763, 0.6364, 0.0482], ["Si", 0.0184, 0.2246, 0.999], ["Si", 0.2286, 0.0247, 0.9962], ["Si", 0.9758, 0.7667, 0.0033], ["Si", 0.2647, 0.4798, 0.9975], ["Si", 0.4846, 0.2903, 0.9978], ["Si", 0.7838, 0.981, 0.9997], ["Si", 0.533, 0.717, 0.9977], ["Si", 0.7369, 0.5234, 0.0127], ["Si", 0.4239, 0.4165, 0.8571], ["O", 0.0037, 0.2312, 0.5872], ["O", 0.1523, 0.8983, 0.889], ["O", 0.3871, 0.8599, 0.892], ["O", 0.3015, 0.0339, 0.4742], ["Si", 0.8626, 0.9062, 0.8437], ["O", 0.6115, 0.3474, 0.6505], ["O", 0.0315, 0.8178, 0.5573], ["O", 0.4707, 0.2605, 0.7455], ["O", 0.939, 0.0449, 0.5424], ["O", 0.079, 0.1485, 0.7696], ["Si", 0.0045, 0.147, 0.8114], ["Si", 0.901, 0.5581, 0.6396], ["O", 0.8675, 0.609, 0.7594], ["O", 0.6555, 0.598, 0.7229], ["O", 0.3328, 0.4665, 0.5684], ["O", 0.9414, 0.8102, 0.7249], ["O", 0.8278, 0.4539, 0.982], ["Si", 0.4846, 0.2781, 0.6392], ["O", 0.7841, 0.336, 0.5944], ["Si", 0.2803, 0.9567, 0.9048], ["O", 0.5982, 0.9665, 0.6621], ["O", 0.9722, 0.8021, 0.849], ["O", 0.1763, 0.3785, 0.7601], ["O", 0.5306, 0.3792, 0.8894], ["O", 0.603, 0.5904, 0.4242], ["O", 0.5815, 0.4685, 0.5815], ["Si", 0.7097, 0.0309, 0.9124], ["O", 0.0441, 0.1093, 0.4461], ["O", 0.4001, 0.3961, 0.4251], ["Si", 0.1661, 0.1043, 0.4778], ["O", 0.9167, 0.2797, 0.5153], ["O", 0.9735, 0.4298, 0.6315], ["O", 0.2841, 0.505, 0.7065], ["Si", 0.002, 0.6741, 0.5632], ["O", 0.8782, 0.87, 0.9869], ["O", 0.3661, 0.7984, 0.4998], ["O", 0.6558, 0.1584, 0.8938], ["O", 0.4489, 0.1716, 0.6701], ["O", 0.8892, 0.2463, 0.8083], ["O", 0.3827, 0.5602, 0.8554], ["Si", 0.1138, 0.7747, 0.8645], ["O", 0.3817, 0.1689, 0.8138], ["O", 0.8302, 0.8922, 0.6578], ["O", 0.1148, 0.6554, 0.8934], ["Si", 0.2579, 0.5848, 0.5849], ["Si", 0.8285, 0.8627, 0.4841], ["O", 0.9319, 0.0435, 0.7079], ["Si", 0.6236, 0.9284, 0.5489], ["O", 0.5218, 0.795, 0.7136], ["O", 0.0432, 0.912, 0.4001], ["O", 0.8469, 0.9441, 0.4435], ["O", 0.1223, 0.1252, 0.9844], ["Si", 0.2741, 0.1898, 0.8494], ["O", 0.7607, 0.3596, 0.9148], ["Si", 0.2134, 0.5215, 0.7484], ["O", 0.4783, 0.0261, 0.7295], ["O", 0.9207, 0.6313, 0.5245], ["Si", 0.9993, 0.1831, 0.541], ["O", 0.9544, 0.2695, 0.9569], ["O", 0.5941, 0.7295, 0.8778], ["Si", 0.9119, 0.3003, 0.6174], ["O", 0.9275, 0.6571, 0.6044], ["Si", 0.8793, 0.3902, 0.9423], ["O", 0.6403, 0.614, 0.9894], ["Si", 0.7277, 0.5627, 0.7646], ["O", 0.1327, 0.1747, 0.5207], ["O", 0.4819, 0.3849, 0.8134], ["Si", 0.7693, 0.2738, 0.779], ["O", 0.0978, 0.615, 0.7422], ["O", 0.4904, 0.7498, 0.952], ["O", 0.2801, 0.9712, 0.9534], ["O", 0.4754, 0.5909, 0.6693], ["O", 0.8715, 0.2172, 0.6556], ["Si", 0.4961, 0.2506, 0.7932], ["O", 0.3772, 0.3802, 0.6446], ["Si", 0.1463, 0.2441, 0.7395], ["Si", 0.5786, 0.677, 0.6894], ["O", 0.6422, 0.2088, 0.7963], ["O", 0.3038, 0.3289, 0.865], ["O", 0.0208, 0.69, 0.9642], ["Si", 0.6173, 0.742, 0.8293], ["O", 0.6863, 0.242, 0.5269], ["O", 0.197, 0.5283, 0.9564], ["Si", 0.8557, 0.9172, 0.7053], ["O", 0.11, 0.9544, 0.495], ["O", 0.6216, 0.1207, 0.4222], ["Si", 0.998, 0.9189, 0.523], ["O", 0.1239, 0.1771, 0.8411], ["Si", 0.7826, 0.3147, 0.4987], ["O", 0.2548, 0.5818, 0.6333], ["Si", 0.4687, 0.4589, 0.5486], ["O", 0.9386, 0.6097, 0.6826], ["Si", 0.6943, 0.8777, 0.638], ["O", 0.7562, 0.0552, 0.958], ["O", 0.7646, 0.4663, 0.4989], ["O", 0.7549, 0.5299, 0.6376], ["O", 0.9339, 0.0158, 0.8187], ["Si", 0.9122, 0.1892, 0.7014], ["O", 0.2231, 0.7431, 0.8321], ["O", 0.1335, 0.6344, 0.4209], ["Si", 0.6267, 0.2923, 0.9137], ["O", 0.231, 0.2354, 0.4554], ["Si", 0.68, 0.4228, 0.6151], ["O", 0.7088, 0.9027, 0.5095], ["O", 0.0413, 0.2643, 0.7056], ["O", 0.5663, 0.264, 0.9574], ["O", 0.6687, 0.6254, 0.8044], ["Si", 0.077, 0.5876, 0.9343], ["O", 0.2651, 0.1714, 0.7219], ["O", 0.79, 0.7071, 0.4632], ["O", 0.3318, 0.7064, 0.5711], ["O", 0.5506, 0.0584, 0.542], ["O", 0.3732, 0.3832, 0.9836], ["O", 0.5373, 0.8094, 0.5524], ["O", 0.4706, 0.7491, 0.8134], ["Si", 0.3495, 0.5142, 0.6638], ["O", 0.8082, 0.229, 0.734], ["O", 0.7349, 0.4177, 0.7743], ["O", 0.4746, 0.3233, 0.5274], ["O", 0.9762, 0.4841, 0.922], ["Si", 0.3558, 0.9003, 0.4651], ["O", 0.7326, 0.8453, 0.8253], ["O", 0.5976, 0.9366, 0.9171], ["O", 0.3034, 0.0887, 0.8839], ["O", 0.512, 0.2216, 0.5947], ["Si", 0.8579, 0.5743, 0.4853], ["Si", 0.5778, 0.9332, 0.7095], ["O", 0.7198, 0.9301, 0.7275], ["O", 0.699, 0.9201, 0.5913], ["Si", 0.5183, 0.8151, 0.9095], ["Si", 0.4299, 0.7236, 0.5353], ["O", 0.7725, 0.2783, 0.4517], ["Si", 0.3463, 0.6625, 0.8206], ["O", 0.8186, 0.9712, 0.8855], ["O", 0.4928, 0.9319, 0.4481], ["Si", 0.4125, 0.1559, 0.7166], ["O", 0.4793, 0.586, 0.522], ["O", 0.2832, 0.8293, 0.4303], ["O", 0.6515, 0.739, 0.6511], ["Si", 0.9638, 0.662, 0.7271], ["Si", 0.5545, 0.2089, 0.5475], ["O", 0.3055, 0.584, 0.7809], ["O", 0.1226, 0.5888, 0.5653], ["O", 0.9516, 0.5178, 0.4529]]}, "definitions": "The barrier for holes is the channel's valence edge less the insulator's, and that for electrons is the insulator's conduction edge less the channel's. By our own rule, the glass's valence edge passes over one filled level for every 20 anions, which in oxides usually puts it 0.2 to 0.7 eV under the highest, and with nitrogen can put it further. Its conduction edge passes over up to as many empty levels that are spread over fewer than ten atoms.", "run_times": ["r²SCAN and HSE06 on the channel's crystal in our DFT code (8 atoms): 26 s on 16 vCPUs (Intel Xeon).", "melt, quench and vibrations of the glass with PET-MAD, 6 runs (117 atoms): 2,438 to 2,602 s each on 4 vCPUs (AMD EPYC).", "r²SCAN relaxation of the glass in our DFT code, 6 runs (117 atoms): 114 to 294 s each on 16 vCPUs (AMD EPYC, Intel Xeon).", "levels of the glass in our DFT code, once with HSE06 and twice with dielectric-dependent PBE0, 6 runs (117 atoms): 205 to 374 s each on 16 vCPUs (AMD EPYC, Intel Xeon).", "melt and quench of the insulator on the channel with PET-MAD, 4 runs (233 atoms): 824 to 1,273 s each on 16 vCPUs (AMD EPYC, Intel Xeon).", "r²SCAN dynamics of the stack in our DFT code, 156 runs (233 atoms): 328 to 2,318 s each on 16 vCPUs (AMD EPYC, Intel Xeon).", "r²SCAN relaxation of the stack in our DFT code, 8 runs (233 atoms): 82 to 123 s each on 16 vCPUs (AMD EPYC, Intel Xeon)."]}